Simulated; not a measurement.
{"formula": "Hf3As", "space_group": "C2/c", "property": "optical response and colour of a metal", "method": {"name": "r²SCAN", "program": "dft", "known_error": "In our tests on 21 metals, its reflectance near 633 nm missed the measured one by 4 percentage points in the median, but by 19 to 28 in copper, TiN and AuAl₂, and in an earlier test by 38 in VN."}, "notes": ["The spectrum is that of independent particles, without local fields or spin–orbit coupling. The free electrons' damping isn't calculated, but taken as 0.1 eV. The transitions between bands are smeared by 0.1 eV, and their lifetimes, which would smooth peaks and dips, are left out.", "A reflectance is a flat surface's at normal incidence, and the colour is that of its mirror reflection in daylight. They and ε are means over polarisations. The film is free-standing and has that mean ε, and the sunlight is AM1.5G. The sphere is far smaller than the wavelength, and a value for a range is a mean over photon energy.", "The lowest plasmon is taken as the first energy at which ε₁ rises through zero with an ε₂ under 2, or under 5 if that zero is sharp. The strongest peak of energy loss can lie far higher. Over 8 eV ε₁ often grazes zero, so the plasmon can be many eV wide, and another zero could have counted. Its energy hasn't been tested against measurement."], "structure": {"cell": {"a": 15.416, "b": 5.39, "c": 15.35, "beta": 90.32}, "sites": [["Hf", "8f", 0.0494, 0.2471, 0.0167], ["Hf", "8f", 0.058, 0.4815, 0.8333], ["Hf", "8f", 0.0831, 0.0397, 0.6919], ["Hf", "8f", 0.1551, 0.2766, 0.5106], ["Hf", "8f", 0.2336, 0.2346, 0.3015], ["Hf", "8f", 0.2392, 0.2898, 0.9052], ["As", "8f", 0.0839, 0.0211, 0.3718], ["As", "8f", 0.1222, 0.4558, 0.1676]], "relaxed_in": "r²SCAN", "starting_structure": "a measured one from the Crystallography Open Database"}, "values": {"unscreened_plasma_energy_of_free_electrons_eV": 1.7, "least_unscreened_plasma_energy_over_polarisations_eV": 1.21, "polarisation_of_plasmon_and_onset": "in the direction in which the crystal conducts best", "lowest_plasmon_eV": 19.02, "interband_onset_eV": null, "reflectance_percent": {"450 nm": 48, "550 nm": 50, "633 nm": 52, "650 nm": 53}, "permittivity_at_633_nm": {"ε1": 1.9, "ε2": 20}, "interband_ε2": {"0.5 eV": 65, "0.75 eV": 42, "1 eV": 36, "1.25 eV": 32, "1.5 eV": 26, "2 eV": 20, "3 eV": 14, "5 eV": 9.0}, "colour_CIELAB": {"L*": 76, "a*": 1, "b*": 3, "C*": 3}, "sunlight_absorbed_by_an_opaque_piece_percent": 45, "daylight_through_a_10_nm_film_percent": 25, "width_of_hyperbolic_range_eV": 0.0, "absorption_of_a_small_sphere_in_water_um2_per_um3": {"400 to 700 nm": 15, "700 to 1350 nm": 4.8}, "mean_interband_ε2_from_800_to_2500_nm": 38}, "ground_state": {"method": "r²SCAN", "program": "dft", "energy_above_hull_meV_per_atom": 0, "magnetic_order": "none"}, "notes_on_the_results": {"notes": ["The free electrons' plasma energy is 1.70 eV (2.2 along b, 1.6 nearly perpendicular to the ab plane and 1.2 at 4° from a). The plasmon is given for light polarised in the direction in which the crystal conducts best. That polarisation's ε₁ first rises through zero at 0.89 eV, but with an ε₂ of 42 that is too damped to count as a plasmon. The lowest zero that is sharp, or has little loss, is the plasmon at 19.02 eV.", "For light polarised in the direction in which the crystal conducts best, the ε₂ of the transitions between bands is already over 1 at 0.3 eV, the lowest energy that is looked at, so no onset is given. A clear window, in which it stays under 1 just above the plasmon, is looked for only where the plasmon lies under 5 eV.", "At 633 nm, by axis, ε is −1.3 + 20i along b, 2.0 + 20i at 15° from c and 4.9 + 21i at 15° from a. Depending on the polarisation, the reflectance runs from 51 to 55%, a contrast of 4 points.", "The absorption of a small sphere of it in water has no strong, clear peak between 0.5 and 5 eV, but rises to 47 μm² per μm³ by 5 eV. The sphere's plasmon needs ε₁ near −3.5 and a small ε₂.", "From 1.75 eV to 2.46 eV, ε₁ is negative for one polarisation and positive for another, and that is the widest of several such stretches. But to count as hyperbolic it has to be larger in size than ε₂ in both, and no such range is 0.05 eV wide. Within that stretch it comes nearest at 1.92 eV, where ε is −1.5 + 20i along b and 5.0 + 21i at 17° from a."]}, "run_times": {"this_property": ["r²SCAN single point with independent-particle optics (32 atoms, 96 k-points, 676 bands, k·p interpolation between the k-points): 6.2 min on 16 vCPUs (AMD EPYC)."]}}